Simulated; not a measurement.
{"formula": "RbNaPoCl6", "space_group": "P312", "property": "orbital make-up of the electronic states", "method": {"name": "r²SCAN+rVV10, with Löwdin's projections of the states", "program": "our DFT code", "known_error": "In our tests on 61 crystals, our DFT code and VASP agreed within 0.05 eV on a centre and 1 point on a share nine times in ten, but another choice of orbitals often changes a share by 10 to 60% of itself, and typically moves a centre by 0.1 eV, or by 0.3 for an early metal's d and 0.7 for a metal's p."}, "notes": ["Our DFT code projects the states on free atoms' orbitals, made orthogonal by Löwdin's method, and our own script averages over energy, so counts and shares are approximate.", "A shell's centre is the mean energy of the middle 80% of its filled states, over all its element's atoms, and its marks are the means around their 10% and 90% points. Its count includes its share of the bonds, so a formally empty shell has one too.", "Energies are from the valence-band top, and states are counted down to −17 eV. A shell may have gaps between its marks, so its centre is a mean and needn't be a level. Weight in a distant band can pull a mark far out, and the centre too.", "The shares of the highest filled and the lowest empty state are means over any states that are degenerate with them. Those within 0.3 eV can differ, since a flatter band nearby can outweigh that state.", "The rest of the states lies in shells that aren't named, such as most elements' outer s, or in no orbital, as between the atoms. Most metals' empty p shells aren't projected on, so their neighbours' counts and shares take in part of that weight.", "These states are calculated without spin–orbit coupling, which would split Po 6p and Rb 4p.", "The remaining notes are on the crystal's structure and ground state.", "Nearly all the compounds of Po from which the hull is built are copies of like elements' compounds, so a missing competing phase is likelier than usual.", "Without spin–orbit coupling, the gap in r²SCAN+rVV10 of a compound of Pb, Bi or Po can be far wider than the real one, as it is in PbTe and Bi₂Te₃.", "With spin–orbit coupling a gap in r²SCAN+rVV10 is usually too narrow, so it needn't be nearer the real one than the gap without."], "values": {"filled_shells": {"Rb 4p": {"electrons_per_atom": 6.0, "centre_eV": -8.34, "lower_mark_eV": -8.4, "upper_mark_eV": -8.3}, "Po 6p": {"electrons_per_atom": 2.4, "centre_eV": null, "lower_mark_eV": null, "upper_mark_eV": -3.6}, "Cl 3p": {"electrons_per_atom": 5.5, "centre_eV": -1.12, "lower_mark_eV": -3.0, "upper_mark_eV": -0.4}}, "shares_within_0.3_eV_of_the_valence_band_top_percent": {"Cl 3p": 88, "the rest": 12}, "shares_within_0.3_eV_of_the_conduction_band_bottom_percent": {"Po 6p": 54, "Cl 3p": 34, "the rest": 11}, "shares_of_the_highest_filled_state_percent": {"Cl 3p": 88, "the rest": 12}, "shares_of_the_lowest_empty_state_percent": {"Po 6p": 54, "Cl 3p": 33, "the rest": 12}}, "structure": {"cell": {"a": 7.021, "c": 6.884}, "sites": [["Rb", "1a", 0, 0, 0], ["Na", "1d", "1/3", "2/3", 0.5], ["Po", "1f", "2/3", "1/3", 0.5], ["Cl", "6l", 0.3792, 0.0165, 0.7203]], "relaxed_in": "r²SCAN+rVV10", "starting_structure": "a guess, made by putting other elements into another crystal's structure, with its cell estimated from like compounds, by learned potentials and a fit to DFT's volumes"}, "ground_state": {"method": "r²SCAN+rVV10", "program": "our DFT code", "energy_above_hull_meV_per_atom": 28, "magnetic_order": "none"}, "notes_on_the_results": {"notes": ["Part of Po 6p lies far down, among the s bands, which pull its lower mark down to −13.7 eV, and can pull its centre too, which comes out at −4.73 eV, so neither is given as a value.", "The highest energy at which Rb 4p holds most of the states is −8.30 eV, and the next band begins 4.55 eV above that."]}, "run_times": {"this_property": ["Our DFT code, r²SCAN+rVV10 single point with density of states (9 atoms, 4×4×4 k-mesh, 648-point k-mesh for the density of states): 16 s on 16 vCPUs (AMD EPYC)."]}}